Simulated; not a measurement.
{"material": "TaPt₂ on InAlP₂(001)", "family": "metallic compounds on III–V and II–VI semiconductors", "design": {"semiconductor": "InAlP2", "face": "(001)", "contact": "TaPt2"}, "name": "TaPt₂ on InAlP₂(001)", "semiconductor": "InAlP2", "semiconductor_face": "(001)", "contact": "TaPt2", "contact_structure": "relaxed from COD 1523693", "contact_space_group": "Cmcm", "spin": "none, so any magnetic order is left out", "terminating_element": null, "segregated_element": null, "method": "Periodic cells of alternating semiconductor and contact, each with two interfaces and its own orientation of the contact, which takes the strain. The learned potential PET-MAD chose each cell's endings and arrangement. Our DFT code then relaxed all but the semiconductor's middle in r²SCAN (PAW, 480 eV). A barrier joins r²SCAN's Fermi level to the bulk's HSE06 band edges through the electrostatic potential in that middle, with spin–orbit coupling in the valence edge. It and the interface energy are means of the cell's two interfaces. The interface energy is against the bulk semiconductor and the strained contact, whose strain energy is the learned potential's, at the chemical potentials given, which are in the middle of any range that is left free, and against the pure element for any added atoms. That with no reservoir has each cell at the potentials that favour it least, of those that the two crystals allow with the difference between the two mixed elements held as given. A relaxation has settled once its forces are under 0.12 eV/Å and the next step promises under 0.03 eV, or once they are under 0.35 eV/Å and two steps have gained under 0.03 eV.", "check_against_measurements": {"summary": "This method failed its comparison with measurements on such contacts. Against 47 published barriers of cleanly laid contacts on III–V crystals, nearly all pure metals and two on an antimony-covered face, it was 0.30 eV off (root mean square), and 0.19 eV too low on average. The difference between two contacts on one crystal was 0.22 eV off, which is worse than the 0.17 eV of predicting none, though the difference between two semiconductors under one metal did beat that. These compounds, the ordered alloys and interface energies are unchecked. So these values are this method's, and aren't known to be a real contact's.", "properties": {}}, "notes": ["every interface is clean and at 0 K; the search lets the outer 3 to 4 Å of each crystal mix, which for a reactive metal can take up most or all of the contact, as that may be only 11 Å thick", "the search is short and can miss the lowest arrangement, and the barriers have no image lowering or band bending", "the k-mesh is shifted to leave out the zone's centre, so states at a band's very edge aren't sampled; a negative barrier means that the Fermi level lies in the band, and its size is rough", "VASP supplied the band edges' small steps from the k-mesh to the true extrema, and the spin–orbit shift", "the two mixed elements' chemical potentials differ as the energies of formation of InP and AlP do, or as nearly as the contact allows", "InAlP₂ is an ordered crystal, which stands for the alloy with equal parts"], "caution": "Some of these results are doubtful; see the notes after them.", "electron_barrier_eV": 1.21, "hole_barrier_eV": 1.02, "hse06_band_gap_eV": 2.23, "interface_energy_J_per_m2": 1.0, "interface_energy_with_no_reservoir_J_per_m2": 1.1, "values_are": "means over the cells", "cells_without_a_result": 0, "barrier_standard_error_eV": 0.1, "barrier_standard_error_is": "from the 0.14 eV by which such a contact's cells usually scatter", "chemical_potentials_against_the_elements_eV": {"In": -0.36, "Al": -1.1, "P": -0.36, "Ta": -1.23, "Pt": -0.61}, "cells": [{"contact_face": "(001)", "contact_strains_percent": [-0.7, -4.1], "area_angstrom2": 96.6, "formula": "Al24In24P51Pt71Ta35", "electron_barrier_eV": 1.15, "hole_barrier_eV": 1.08, "interface_energy_J_per_m2": 0.94, "k_mesh": [4, 2, 1], "largest_force_eV_per_angstrom": 0.109, "relaxation_settled": true, "thickest_mixed_layer_angstrom": 0.5, "contact_atoms": 106, "contact_atoms_over_3.6_angstrom_from_the_semiconductors": 76, "structure_from_the_learned_potential": {"lattice_angstrom": [[-8.024, 0.0, 0.0], [-4.012, -12.035, 0.0], [1.957, -0.769, 40.901]], "species": ["Pt", "Pt", "Pt", "Pt", "Pt", "Ta", "Pt", "Pt", "Ta", "Ta", "Ta", "Ta", "Pt", "Pt", "Pt", "Pt", "Pt", "Ta", "Pt", "Ta", "Pt", "Pt", "Ta", "Pt", "Pt", "Pt", "Ta", "Ta", "Pt", "Pt", "P", "P", "P", "P", "P", "P", "Pt", "In", "In", "In", "In", "In", "In", "P", "P", "P", "P", "P", "P", "Al", "Al", "Al", "Al", "Al", "Al", "P", "P", "P", "P", "P", "P", "In", "In", "In", "In", "In", "In", "P", "P", "P", "P", "P", "P", "Al", "Al", "Al", "Al", "Al", "Al", "P", "P", "P", "P", "P", "P", "In", "In", "In", "In", "In", "In", "P", "P", "P", "P", "P", "P", "Al", "Al", "Al", "Al", "Al", "Al", "P", "P", "P", "P", "P", "P", "In", "In", "In", "In", "In", "In", "P", "P", "P", "P", "P", "P", "Al", "Al", "Al", "Al", "Al", "Al", "P", "P", "P", "Pt", "Pt", "Pt", "Ta", "Ta", "Pt", "Pt", "Pt", "Ta", "Pt", "Pt", "Pt", "Pt", "Ta", "Ta", "Pt", "Pt", "Pt", "Pt", "Pt", "Pt", "Pt", "Ta", "Ta", "Ta", "Ta", "Ta", "Pt", "Pt", "Pt", "Ta", "Ta", "Ta", "Ta", "Ta", "Pt", "Pt", "Pt", "Pt", "Pt", "Pt", "Pt", "Pt", "Pt", "Pt", "Ta", "Ta", "Ta", "Ta", "Ta", "Pt", "Pt", "Pt", "Pt", "Pt", "Pt", "Pt", "Pt", "Pt", "Pt", "Ta", "Ta", "Ta", "Ta", "Ta", "Pt", "Pt", "Pt", "Pt", "Pt", "Pt", "Pt", "Pt", "Pt", "Pt"], "cartesian_positions_angstrom": [[-9.951, -6.473, -16.238], [-3.269, -8.805, -16.171], [-7.26, -1.636, -16.337], [-9.953, -11.302, -16.238], [-5.999, -8.925, -15.872], [-4.647, -6.43, -16.018], [-1.948, -1.634, -15.985], [-3.258, -4.009, -16.011], [-8.608, -4.073, -16.221], [-4.638, -11.259, -16.049], [-4.651, -1.635, -15.853], [-8.617, -8.897, -16.047], [-6.026, -4.108, -15.701], [-7.305, -6.5, -15.54], [-7.298, -11.292, -15.496], [-4.014, -10.027, -13.777], [-9.263, -9.965, -13.802], [-2.681, -7.599, -13.773], [-9.289, -5.267, -13.858], [-6.706, -0.348, -13.763], [-8.003, -2.761, -13.866], [-4.0, -5.209, -13.639], [-2.65, -2.753, -13.652], [-5.324, -7.573, -13.552], [-5.298, -2.694, -13.463], [-1.312, -0.394, -13.558], [-6.636, -5.151, -13.226], [-6.622, -9.974, -13.225], [-4.043, -0.328, -12.886], [-8.069, -7.602, -12.854], [-8.545, -4.055, -11.973], [-6.208, -12.012, -11.456], [-6.2, -7.974, -11.438], [-5.11, -4.066, -11.365], [-9.926, -7.929, -11.459], [-5.892, -0.112, -11.461], [-2.749, -4.054, -11.368], [-9.978, -10.048, -10.04], [-5.966, -5.991, -9.815], [-5.979, -2.103, -9.886], [-6.032, -10.007, -9.855], [-2.123, -2.037, -9.818], [-10.021, -6.043, -9.758], [-3.96, -10.03, -8.394], [-8.045, -2.012, -8.37], [-8.055, -10.021, -8.315], [-7.986, -5.98, -8.269], [-4.0, -6.049, -8.196], [-4.062, -1.969, -8.188], [-8.018, -0.0, -7.058], [-8.004, -8.02, -7.009], [-8.022, -3.971, -6.996], [-3.997, -8.073, -6.983], [-8.038, -11.999, -6.962], [-4.011, -3.998, -6.956], [-10.008, -8.031, -5.702], [-1.995, -4.011, -5.691], [-6.008, -8.039, -5.699], [-6.027, -4.008, -5.686], [-10.058, -12.024, -5.7], [-5.999, -12.027, -5.715], [-10.03, -10.03, -4.14], [-2.006, -6.018, -4.14], [-6.018, -10.03, -4.14], [-6.018, -6.018, -4.14], [-6.018, -2.006, -4.14], [-2.006, -2.006, -4.14], [-8.024, -10.03, -2.588], [-8.024, -6.018, -2.588], [-4.012, -10.03, -2.588], [-4.012, -6.018, -2.588], [-4.012, -2.006, -2.588], [-8.024, -2.006, -2.588], [-8.024, -8.024, -1.294], [-8.024, -4.012, -1.294], [-4.012, -8.024, -1.294], [-4.012, -4.012, -1.294], [-8.024, -12.035, -1.294], [0.0, 0.0, -1.294], [-10.03, -8.024, 0.0], [-2.006, -4.012, 0.0], [-6.018, -8.024, 0.0], [-6.018, -4.012, 0.0], [-10.03, -12.035, 0.0], [-6.018, -12.035, 0.0], [-10.03, -10.03, 1.552], [-2.006, -6.018, 1.552], [-6.018, -10.03, 1.552], [-6.018, -6.018, 1.552], [-6.018, -2.006, 1.552], [-2.006, -2.006, 1.552], [-8.024, -10.03, 3.104], [-8.024, -6.018, 3.104], [-4.012, -10.03, 3.104], [-4.012, -6.018, 3.104], [-4.012, -2.006, 3.104], [-8.024, -2.006, 3.104], [-8.024, -8.024, 4.398], [-8.024, -4.012, 4.398], [-4.012, -8.024, 4.398], [-4.012, -4.012, 4.398], [-8.024, -12.035, 4.398], [0.0, 0.0, 4.398], [-10.037, -8.015, 5.773], [-2.009, -4.113, 5.697], [-6.015, -8.006, 5.697], [-6.012, -4.025, 5.653], [-10.035, -11.944, 5.659], [-6.013, -12.061, 5.682], [-6.003, -1.952, 7.089], [-2.009, -2.088, 7.173], [-6.047, -10.036, 7.207], [-6.002, -5.988, 7.257], [-10.06, -10.028, 7.353], [-2.019, -6.029, 7.42], [-7.962, -2.167, 8.621], [-4.053, -1.967, 8.639], [-7.989, -10.064, 8.849], [-7.938, -6.043, 8.896], [-4.116, -10.107, 8.859], [-4.1, -5.974, 8.963], [-0.24, -0.27, 9.984], [-3.692, -0.078, 10.087], [-4.216, -3.821, 10.152], [-7.628, -8.085, 10.189], [-7.612, -4.035, 10.184], [-4.274, -8.1, 10.212], [-1.853, -3.21, 10.815], [-9.926, -7.51, 11.003], [-6.107, -0.043, 11.011], [-1.947, -0.99, 11.683], [-5.966, -3.602, 11.959], [-6.012, -8.318, 12.0], [-4.64, -10.714, 12.578], [-4.672, -5.901, 12.59], [-3.294, -3.472, 12.656], [-3.364, -8.354, 12.65], [-1.995, -5.942, 12.744], [-4.585, -1.142, 12.606], [-7.333, -1.204, 12.771], [-7.242, -10.763, 12.655], [-10.006, -10.738, 12.89], [-7.288, -5.938, 12.765], [-8.57, -3.594, 12.893], [-8.585, -8.434, 12.883], [-1.256, -0.131, 14.692], [-5.236, -7.333, 14.717], [-5.291, -2.525, 14.706], [-3.953, -4.936, 15.007], [-3.95, -9.779, 15.016], [-9.261, -4.879, 15.26], [-3.971, -0.129, 14.984], [-2.597, -7.288, 15.179], [-6.591, -9.736, 15.037], [-2.623, -2.506, 15.198], [-6.634, -0.089, 15.225], [-6.607, -4.934, 15.09], [-7.972, -2.48, 15.273], [-7.926, -7.341, 15.189], [-9.261, -9.7, 15.325], [-8.614, -8.465, 17.606], [-4.6, -6.072, 17.535], [-8.634, -3.64, 17.656], [-4.611, -1.25, 17.402], [-4.612, -10.887, 17.539], [-3.26, -8.472, 17.504], [-7.28, -5.99, 17.495], [-3.272, -3.638, 17.623], [-7.278, -1.219, 17.667], [-7.252, -10.822, 17.368], [-10.01, -6.101, 17.69], [-5.971, -3.641, 17.32], [-1.972, -1.245, 17.609], [-9.979, -10.922, 17.717], [-5.971, -8.437, 17.389], [-2.55, -7.304, 20.048], [-6.516, -4.895, 19.863], [-2.516, -2.481, 20.086], [-10.554, -12.126, 20.042], [-6.499, -9.679, 19.903], [-7.884, -7.332, 19.902], [-3.876, -4.906, 20.207], [-7.866, -2.529, 20.085], [-7.87, -12.152, 19.743], [-3.87, -9.756, 19.99], [-9.155, -9.696, 20.054], [-5.162, -7.281, 20.003], [-9.169, -4.881, 20.075], [-5.143, -2.473, 19.758], [-5.179, -12.112, 20.183], [-8.581, -8.485, 22.36], [-4.594, -6.08, 22.543], [-8.615, -3.641, 22.47], [-4.541, -1.248, 22.26], [-4.572, -10.857, 22.521], [-3.222, -8.481, 22.516], [-7.23, -6.019, 22.254], [-3.24, -3.638, 22.731], [-7.231, -1.241, 22.483], [-7.191, -10.855, 22.214], [-9.961, -6.101, 22.473], [-5.925, -3.678, 22.167], [-1.923, -1.242, 22.74], [-9.923, -10.946, 22.426], [-5.935, -8.454, 22.561]]}, "structure_relaxed_in_r2scan": {"lattice_angstrom": [[-8.024, 0.0, 0.0], [-4.012, -12.035, 0.0], [2.076, -0.873, 40.885]], "species": ["Pt", "Pt", "Pt", "Pt", "Pt", "Ta", "Pt", "Pt", "Ta", "Ta", "Ta", "Ta", "Pt", "Pt", "Pt", "Pt", "Pt", "Ta", "Pt", "Ta", "Pt", "Pt", "Ta", "Pt", "Pt", "Pt", "Ta", "Ta", "Pt", "Pt", "P", "P", "P", "P", "P", "P", "Pt", "In", "In", "In", "In", "In", "In", "P", "P", "P", "P", "P", "P", "Al", "Al", "Al", "Al", "Al", "Al", "P", "P", "P", "P", "P", "P", "In", "In", "In", "In", "In", "In", "P", "P", "P", "P", "P", "P", "Al", "Al", "Al", "Al", "Al", "Al", "P", "P", "P", "P", "P", "P", "In", "In", "In", "In", "In", "In", "P", "P", "P", "P", "P", "P", "Al", "Al", "Al", "Al", "Al", "Al", "P", "P", "P", "P", "P", "P", "In", "In", "In", "In", "In", "In", "P", "P", "P", "P", "P", "P", "Al", "Al", "Al", "Al", "Al", "Al", "P", "P", "P", "Pt", "Pt", "Pt", "Ta", "Ta", "Pt", "Pt", "Pt", "Ta", "Pt", "Pt", "Pt", "Pt", "Ta", "Ta", "Pt", "Pt", "Pt", "Pt", "Pt", "Pt", "Pt", "Ta", "Ta", "Ta", "Ta", "Ta", "Pt", "Pt", "Pt", "Ta", "Ta", "Ta", "Ta", "Ta", "Pt", "Pt", "Pt", "Pt", "Pt", "Pt", "Pt", "Pt", "Pt", "Pt", "Ta", "Ta", "Ta", "Ta", "Ta", "Pt", "Pt", "Pt", "Pt", "Pt", "Pt", "Pt", "Pt", "Pt", "Pt", "Ta", "Ta", "Ta", "Ta", "Ta", "Pt", "Pt", "Pt", "Pt", "Pt", "Pt", "Pt", "Pt", "Pt", "Pt"], "cartesian_positions_angstrom": [[-10.019, -6.428, -16.167], [-3.342, -8.757, -16.168], [-7.355, -1.552, -16.223], [-10.03, -11.236, -16.155], [-6.088, -8.83, -15.953], [-4.732, -6.374, -16.039], [-2.049, -1.57, -15.97], [-3.306, -3.948, -16.03], [-8.675, -3.991, -16.17], [-4.711, -11.177, -16.078], [-4.702, -1.568, -15.998], [-8.692, -8.801, -16.044], [-6.082, -4.042, -16.001], [-7.375, -6.406, -15.521], [-7.361, -11.212, -15.611], [-4.055, -9.987, -13.782], [-9.331, -9.903, -13.787], [-2.753, -7.535, -13.742], [-9.331, -5.194, -13.821], [-6.777, -0.316, -13.741], [-8.051, -2.698, -13.788], [-4.053, -5.186, -13.721], [-2.707, -2.714, -13.664], [-5.351, -7.571, -13.579], [-5.32, -2.656, -13.675], [-1.396, -0.316, -13.596], [-6.663, -5.079, -13.242], [-6.677, -9.93, -13.355], [-4.099, -0.28, -12.957], [-8.091, -7.552, -12.909], [-8.562, -4.001, -11.895], [-6.29, -12.088, -11.479], [-6.247, -7.984, -11.473], [-5.163, -4.017, -11.396], [-9.899, -7.922, -11.446], [-5.906, -0.074, -11.431], [-2.807, -4.131, -11.408], [-9.992, -10.024, -9.975], [-5.942, -5.99, -9.862], [-5.972, -2.096, -9.872], [-6.068, -10.045, -9.905], [-2.143, -2.112, -9.821], [-10.001, -6.044, -9.718], [-4.005, -10.027, -8.408], [-8.047, -2.017, -8.382], [-8.046, -10.025, -8.316], [-7.94, -5.996, -8.279], [-4.013, -6.052, -8.208], [-4.067, -1.985, -8.185], [-8.032, -0.003, -7.065], [-7.998, -8.029, -7.002], [-8.018, -3.98, -7.002], [-4.01, -8.074, -6.987], [-8.039, -12.006, -6.96], [-4.018, -4.012, -6.95], [-10.014, -8.033, -5.704], [-1.994, -4.012, -5.688], [-6.009, -8.037, -5.685], [-6.03, -4.006, -5.678], [-10.065, -12.025, -5.7], [-6.004, -12.027, -5.705], [-10.03, -10.03, -4.14], [-2.006, -6.018, -4.14], [-6.018, -10.03, -4.14], [-6.018, -6.018, -4.14], [-6.018, -2.006, -4.14], [-2.006, -2.006, -4.14], [-8.024, -10.03, -2.588], [-8.024, -6.018, -2.588], [-4.012, -10.03, -2.588], [-4.012, -6.018, -2.588], [-4.012, -2.006, -2.588], [-8.024, -2.006, -2.588], [-8.024, -8.024, -1.294], [-8.024, -4.012, -1.294], [-4.012, -8.024, -1.294], [-4.012, -4.012, -1.294], [-8.024, -12.035, -1.294], [0.0, 0.0, -1.294], [-10.03, -8.024, 0.0], [-2.006, -4.012, 0.0], [-6.018, -8.024, 0.0], [-6.018, -4.012, 0.0], [-10.03, -12.035, 0.0], [-6.018, -12.035, 0.0], [-10.03, -10.03, 1.552], [-2.006, -6.018, 1.552], [-6.018, -10.03, 1.552], [-6.018, -6.018, 1.552], [-6.018, -2.006, 1.552], [-2.006, -2.006, 1.552], [-8.024, -10.03, 3.104], [-8.024, -6.018, 3.104], [-4.012, -10.03, 3.104], [-4.012, -6.018, 3.104], [-4.012, -2.006, 3.104], [-8.024, -2.006, 3.104], [-8.024, -8.024, 4.398], [-8.024, -4.012, 4.398], [-4.012, -8.024, 4.398], [-4.012, -4.012, 4.398], [-8.024, -12.035, 4.398], [0.0, 0.0, 4.398], [-10.04, -8.013, 5.772], [-2.012, -4.104, 5.69], [-6.011, -8.006, 5.706], [-6.012, -4.013, 5.663], [-10.034, -11.934, 5.664], [-6.013, -12.053, 5.682], [-6.001, -1.936, 7.096], [-2.021, -2.078, 7.167], [-6.031, -10.039, 7.223], [-5.993, -5.981, 7.26], [-10.042, -10.023, 7.366], [-2.02, -6.023, 7.404], [-7.974, -2.147, 8.621], [-4.052, -1.926, 8.655], [-7.969, -10.048, 8.862], [-7.944, -6.019, 8.878], [-4.101, -10.122, 8.89], [-4.088, -5.967, 8.976], [-0.225, -0.292, 10.025], [-3.702, -0.05, 10.122], [-4.227, -3.79, 10.128], [-7.645, -8.043, 10.164], [-7.627, -4.005, 10.144], [-4.251, -8.102, 10.207], [-1.874, -3.231, 10.834], [-9.946, -7.487, 11.001], [-6.084, -0.015, 11.012], [-1.982, -0.994, 11.747], [-5.978, -3.576, 11.927], [-6.025, -8.284, 11.979], [-4.662, -10.691, 12.528], [-4.688, -5.894, 12.546], [-3.318, -3.473, 12.647], [-3.382, -8.331, 12.662], [-1.986, -5.933, 12.749], [-4.608, -1.144, 12.668], [-7.323, -1.186, 12.766], [-7.256, -10.729, 12.681], [-10.021, -10.716, 12.881], [-7.268, -5.901, 12.792], [-8.556, -3.598, 12.9], [-8.586, -8.419, 12.895], [-1.28, -0.112, 14.622], [-5.257, -7.318, 14.711], [-5.289, -2.507, 14.794], [-3.992, -4.918, 14.961], [-3.971, -9.765, 14.999], [-9.307, -4.858, 15.27], [-3.99, -0.099, 15.049], [-2.614, -7.267, 15.183], [-6.601, -9.717, 15.065], [-2.633, -2.475, 15.115], [-6.651, -0.06, 15.238], [-6.626, -4.885, 15.128], [-7.994, -2.464, 15.205], [-7.942, -7.317, 15.161], [-9.273, -9.674, 15.314], [-8.617, -8.436, 17.617], [-4.604, -6.045, 17.501], [-8.623, -3.624, 17.643], [-4.605, -1.233, 17.476], [-4.616, -10.854, 17.54], [-3.284, -8.451, 17.466], [-7.258, -5.987, 17.5], [-3.254, -3.622, 17.457], [-7.274, -1.199, 17.598], [-7.244, -10.805, 17.443], [-9.989, -6.078, 17.679], [-5.963, -3.613, 17.417], [-1.95, -1.216, 17.418], [-9.975, -10.883, 17.689], [-5.971, -8.412, 17.347], [-2.59, -7.265, 20.025], [-6.575, -4.848, 19.914], [-2.58, -2.432, 19.978], [-10.61, -12.077, 20.022], [-6.572, -9.645, 19.944], [-7.927, -7.27, 19.932], [-3.931, -4.868, 19.97], [-7.949, -2.458, 20.039], [-7.934, -12.084, 19.844], [-3.943, -9.688, 19.979], [-9.231, -9.638, 20.034], [-5.221, -7.254, 19.916], [-9.231, -4.834, 20.07], [-5.228, -2.413, 19.859], [-5.232, -12.068, 19.971], [-8.627, -8.445, 22.371], [-4.6, -6.045, 22.417], [-8.632, -3.62, 22.443], [-4.598, -1.218, 22.317], [-4.613, -10.853, 22.45], [-3.286, -8.443, 22.482], [-7.236, -6.008, 22.321], [-3.26, -3.608, 22.458], [-7.289, -1.2, 22.478], [-7.233, -10.816, 22.325], [-9.964, -6.081, 22.445], [-5.986, -3.622, 22.255], [-1.953, -1.218, 22.534], [-9.979, -10.89, 22.379], [-5.967, -8.418, 22.489]]}}, {"contact_face": "(001)", "contact_strains_percent": [0.1, -4.9], "area_angstrom2": 96.6, "formula": "Al24In24P50Pt60Ta30", "electron_barrier_eV": 1.26, "hole_barrier_eV": 0.97, "interface_energy_J_per_m2": 1.05, "rough_electron_barriers_at_the_semiconductors_upper_and_lower_faces_from_the_field_in_its_middle_eV": [1.35, 1.18], "k_mesh": [4, 2, 1], "largest_force_eV_per_angstrom": 0.106, "relaxation_settled": true, "thickest_mixed_layer_angstrom": 0.0, "contact_atoms": 90, "contact_atoms_over_3.6_angstrom_from_the_semiconductors": 60, "structure_from_the_learned_potential": {"lattice_angstrom": [[-8.024, 0.0, 0.0], [-4.012, -12.035, 0.0], [-3.928, -5.027, 37.974]], "species": ["Pt", "Pt", "Ta", "Pt", "Ta", "Ta", "Ta", "Pt", "Pt", "Pt", "Pt", "Ta", "Pt", "Pt", "Pt", "Pt", "Pt", "Pt", "Ta", "Pt", "Ta", "Ta", "Ta", "Pt", "Ta", "Pt", "Pt", "Pt", "Pt", "Pt", "P", "P", "P", "P", "P", "In", "In", "In", "In", "In", "In", "P", "P", "P", "P", "P", "P", "Al", "Al", "Al", "Al", "Al", "Al", "P", "P", "P", "P", "P", "P", "In", "In", "In", "In", "In", "In", "P", "P", "P", "P", "P", "P", "Al", "Al", "Al", "Al", "Al", "Al", "P", "P", "P", "P", "P", "P", "In", "In", "In", "In", "In", "In", "P", "P", "P", "P", "P", "P", "Al", "Al", "Al", "Al", "Al", "Al", "P", "P", "P", "P", "P", "P", "In", "In", "In", "In", "In", "In", "P", "P", "P", "P", "P", "P", "Al", "Al", "Al", "Al", "Al", "Al", "P", "P", "P", "Pt", "Pt", "Pt", "Pt", "Pt", "Pt", "Pt", "Pt", "Pt", "Ta", "Ta", "Pt", "Ta", "Ta", "Ta", "Pt", "Pt", "Pt", "Pt", "Pt", "Pt", "Pt", "Ta", "Ta", "Pt", "Ta", "Pt", "Ta", "Pt", "Ta", "Ta", "Ta", "Ta", "Ta", "Ta", "Pt", "Pt", "Pt", "Pt", "Pt", "Pt", "Pt", "Pt", "Pt", "Pt", "Ta", "Ta", "Ta", "Ta", "Ta", "Pt", "Pt", "Pt", "Pt", "Pt", "Pt", "Pt", "Pt", "Pt", "Pt"], "cartesian_positions_angstrom": [[-7.403, -11.448, -15.668], [-3.383, -9.017, -15.727], [-8.702, -9.026, -15.708], [-7.398, -6.648, -15.624], [-4.704, -11.472, -15.638], [-4.688, -6.622, -15.601], [-8.688, -4.224, -15.378], [-1.969, -1.835, -15.686], [-3.314, -4.208, -15.286], [-7.347, -1.814, -15.702], [-5.971, -4.237, -15.209], [-4.672, -1.796, -15.6], [-10.058, -6.632, -15.32], [-6.051, -9.054, -15.402], [-10.059, -11.411, -15.297], [-5.98, -6.556, -13.255], [-9.932, -9.072, -13.318], [-5.998, -11.303, -13.258], [-4.553, -9.046, -13.281], [-3.324, -1.825, -13.274], [-0.679, -1.842, -13.228], [-8.679, -6.449, -13.118], [-8.578, -11.409, -13.141], [-7.401, -4.143, -12.87], [-4.589, -4.202, -12.901], [-5.995, -1.75, -13.256], [-11.374, -11.42, -12.692], [-3.318, -6.652, -12.555], [-7.276, -8.976, -12.41], [-2.014, -4.126, -12.309], [-5.303, -7.738, -11.34], [-9.246, -8.091, -11.318], [-1.094, -0.181, -11.322], [-6.044, -3.965, -10.984], [-5.723, -0.007, -11.112], [-2.046, -2.474, -10.194], [-2.138, -5.694, -10.129], [-6.185, -10.109, -10.084], [-10.064, -9.96, -9.683], [-6.028, -6.0, -9.544], [-6.045, -1.956, -9.536], [-8.205, -6.031, -8.317], [-3.849, -2.003, -8.314], [-4.166, -9.968, -8.35], [-8.21, -2.022, -8.292], [-3.885, -5.991, -8.234], [-7.97, -10.042, -8.241], [-0.062, 0.018, -7.047], [-8.042, -4.016, -6.997], [-8.036, -8.009, -6.992], [-4.007, -8.012, -6.99], [-3.97, -0.023, -6.982], [-3.962, -3.98, -6.968], [-10.031, -8.046, -5.689], [-1.984, -4.013, -5.658], [-6.02, -8.003, -5.704], [-6.007, -4.01, -5.721], [-10.05, -12.044, -5.753], [-6.011, -12.025, -5.668], [-10.03, -10.03, -4.14], [-2.006, -6.018, -4.14], [-6.018, -10.03, -4.14], [-6.018, -6.018, -4.14], [-6.018, -2.006, -4.14], [-2.006, -2.006, -4.14], [-8.024, -10.03, -2.588], [-8.024, -6.018, -2.588], [-4.012, -10.03, -2.588], [-4.012, -6.018, -2.588], [-4.012, -2.006, -2.588], [-8.024, -2.006, -2.588], [-8.024, -8.024, -1.294], [-8.024, -4.012, -1.294], [-4.012, -8.024, -1.294], [-4.012, -4.012, -1.294], [-8.024, -12.035, -1.294], [0.0, 0.0, -1.294], [-10.03, -8.024, 0.0], [-2.006, -4.012, 0.0], [-6.018, -8.024, 0.0], [-6.018, -4.012, 0.0], [-10.03, -12.035, 0.0], [-6.018, -12.035, 0.0], [-10.03, -10.03, 1.552], [-2.006, -6.018, 1.552], [-6.018, -10.03, 1.552], [-6.018, -6.018, 1.552], [-6.018, -2.006, 1.552], [-2.006, -2.006, 1.552], [-8.024, -10.03, 3.104], [-8.024, -6.018, 3.104], [-4.012, -10.03, 3.104], [-4.012, -6.018, 3.104], [-4.012, -2.006, 3.104], [-8.024, -2.006, 3.104], [-8.024, -8.024, 4.398], [-8.024, -4.012, 4.398], [-4.012, -8.024, 4.398], [-4.012, -4.012, 4.398], [-8.024, -12.035, 4.398], [0.0, 0.0, 4.398], [-10.028, -8.128, 5.678], [-1.999, -4.058, 5.654], [-6.014, -7.984, 5.672], [-6.027, -3.921, 5.701], [-10.04, -12.047, 5.774], [-6.013, -12.042, 5.661], [-9.988, -6.108, 7.155], [-2.012, -2.041, 7.17], [-6.001, -5.935, 7.199], [-6.013, -10.014, 7.176], [-10.058, -10.049, 7.391], [-6.087, -1.995, 7.429], [-3.953, -5.969, 8.669], [-8.012, -6.109, 8.715], [-3.916, -2.038, 8.816], [-7.928, -10.052, 8.815], [-8.216, -2.051, 8.919], [-4.136, -9.957, 8.873], [-3.58, -4.057, 10.103], [-3.6, -0.029, 10.12], [-4.242, -7.818, 10.122], [-8.292, -4.219, 10.15], [-7.65, -8.054, 10.132], [-4.347, -11.96, 10.2], [-5.971, -0.403, 10.764], [-5.941, -3.95, 10.78], [-9.979, -8.247, 10.929], [-6.01, -7.262, 11.844], [-1.976, -4.478, 11.965], [-6.072, -11.817, 12.04], [-6.118, -2.171, 12.268], [-3.382, -6.951, 12.5], [-7.345, -9.417, 12.916], [-11.453, -11.75, 12.613], [-7.333, -4.708, 12.63], [-10.045, -9.45, 12.906], [-8.682, -6.947, 12.585], [-0.748, -2.155, 12.667], [-3.417, -2.177, 12.672], [-4.603, -4.634, 12.735], [-8.674, -11.744, 12.731], [-4.708, -9.401, 12.945], [-7.253, -2.059, 14.873], [-7.204, -6.896, 14.765], [-3.203, -4.44, 15.012], [-7.217, -11.645, 14.956], [-9.889, -6.875, 14.926], [-5.883, -4.469, 15.077], [-5.887, -9.248, 15.33], [-8.579, -9.266, 15.287], [-4.579, -2.046, 15.034], [-9.915, -11.655, 15.07], [-4.539, -6.875, 15.017], [-1.876, -2.038, 15.023], [-8.572, -4.492, 15.092], [-3.244, -9.257, 15.376], [-4.565, -11.698, 15.152], [-8.59, -2.083, 17.468], [-4.573, -4.502, 17.492], [-8.587, -6.902, 17.433], [-4.588, -9.297, 17.74], [-8.591, -11.7, 17.52], [-1.896, -4.508, 17.549], [-5.907, -6.922, 17.356], [-9.913, -9.302, 17.84], [-5.914, -11.714, 17.512], [-5.916, -2.093, 17.415], [-7.278, -4.512, 17.51], [-3.256, -6.931, 17.37], [-7.278, -9.304, 17.768], [-11.288, -11.703, 17.528], [-3.276, -2.095, 17.454], [-8.596, -4.449, 19.938], [-4.572, -6.834, 19.879], [-8.578, -9.22, 20.195], [-4.592, -11.631, 19.98], [-4.596, -2.015, 19.895], [-7.254, -1.993, 19.914], [-3.238, -4.423, 20.049], [-7.264, -6.837, 19.827], [-3.249, -9.216, 20.301], [-7.256, -11.626, 20.001], [-1.874, -2.01, 19.863], [-5.885, -4.413, 19.927], [-9.904, -6.842, 19.814], [-5.89, -9.221, 20.198], [-9.9, -11.608, 19.94]]}, "structure_relaxed_in_r2scan": {"lattice_angstrom": [[-8.024, 0.0, 0.0], [-4.012, -12.035, 0.0], [-3.911, -5.04, 37.999]], "species": ["Pt", "Pt", "Ta", "Pt", "Ta", "Ta", "Ta", "Pt", "Pt", "Pt", "Pt", "Ta", "Pt", "Pt", "Pt", "Pt", "Pt", "Pt", "Ta", "Pt", "Ta", "Ta", "Ta", "Pt", "Ta", "Pt", "Pt", "Pt", "Pt", "Pt", "P", "P", "P", "P", "P", "In", "In", "In", "In", "In", "In", "P", "P", "P", "P", "P", "P", "Al", "Al", "Al", "Al", "Al", "Al", "P", "P", "P", "P", "P", "P", "In", "In", "In", "In", "In", "In", "P", "P", "P", "P", "P", "P", "Al", "Al", "Al", "Al", "Al", "Al", "P", "P", "P", "P", "P", "P", "In", "In", "In", "In", "In", "In", "P", "P", "P", "P", "P", "P", "Al", "Al", "Al", "Al", "Al", "Al", "P", "P", "P", "P", "P", "P", "In", "In", "In", "In", "In", "In", "P", "P", "P", "P", "P", "P", "Al", "Al", "Al", "Al", "Al", "Al", "P", "P", "P", "Pt", "Pt", "Pt", "Pt", "Pt", "Pt", "Pt", "Pt", "Pt", "Ta", "Ta", "Pt", "Ta", "Ta", "Ta", "Pt", "Pt", "Pt", "Pt", "Pt", "Pt", "Pt", "Ta", "Ta", "Pt", "Ta", "Pt", "Ta", "Pt", "Ta", "Ta", "Ta", "Ta", "Ta", "Ta", "Pt", "Pt", "Pt", "Pt", "Pt", "Pt", "Pt", "Pt", "Pt", "Pt", "Ta", "Ta", "Ta", "Ta", "Ta", "Pt", "Pt", "Pt", "Pt", "Pt", "Pt", "Pt", "Pt", "Pt", "Pt"], "cartesian_positions_angstrom": [[-7.435, -11.553, -15.742], [-3.458, -9.081, -15.703], [-8.738, -9.11, -15.693], [-7.422, -6.771, -15.59], [-4.711, -11.534, -15.662], [-4.722, -6.706, -15.509], [-8.732, -4.326, -15.487], [-1.991, -1.942, -15.605], [-3.357, -4.31, -15.494], [-7.374, -1.874, -15.677], [-6.012, -4.342, -15.341], [-4.703, -1.897, -15.579], [-10.063, -6.699, -15.23], [-6.12, -9.177, -15.249], [-10.088, -11.46, -15.289], [-6.084, -6.68, -13.17], [-10.01, -9.027, -13.335], [-6.0, -11.444, -13.316], [-4.598, -9.132, -13.16], [-3.368, -1.885, -13.195], [-0.722, -1.923, -13.196], [-8.725, -6.524, -13.013], [-8.608, -11.504, -13.146], [-7.455, -4.216, -13.049], [-4.628, -4.196, -12.994], [-6.028, -1.827, -13.273], [-11.356, -11.464, -12.75], [-3.384, -6.529, -12.829], [-7.307, -9.16, -12.588], [-2.033, -4.155, -12.242], [-4.902, -7.546, -11.324], [-9.071, -8.298, -11.307], [-1.028, -0.201, -11.334], [-6.088, -3.996, -11.071], [-5.739, 0.087, -11.04], [-2.105, -2.427, -10.183], [-2.108, -5.865, -10.169], [-6.224, -10.078, -10.203], [-10.049, -9.944, -9.538], [-6.007, -5.993, -9.546], [-6.068, -1.973, -9.594], [-8.186, -6.049, -8.331], [-3.896, -2.016, -8.325], [-4.225, -9.961, -8.375], [-8.221, -2.045, -8.327], [-3.858, -5.994, -8.245], [-7.909, -10.04, -8.228], [-0.085, 0.009, -7.065], [-8.035, -4.025, -7.006], [-8.027, -8.016, -6.978], [-4.021, -8.019, -6.989], [-3.979, -0.026, -6.987], [-3.952, -3.99, -6.972], [-10.036, -8.046, -5.691], [-1.977, -4.012, -5.659], [-6.021, -7.999, -5.686], [-6.002, -4.014, -5.724], [-10.064, -12.042, -5.759], [-6.022, -12.035, -5.665], [-10.03, -10.03, -4.14], [-2.006, -6.018, -4.14], [-6.018, -10.03, -4.14], [-6.018, -6.018, -4.14], [-6.018, -2.006, -4.14], [-2.006, -2.006, -4.14], [-8.024, -10.03, -2.588], [-8.024, -6.018, -2.588], [-4.012, -10.03, -2.588], [-4.012, -6.018, -2.588], [-4.012, -2.006, -2.588], [-8.024, -2.006, -2.588], [-8.024, -8.024, -1.294], [-8.024, -4.012, -1.294], [-4.012, -8.024, -1.294], [-4.012, -4.012, -1.294], [-8.024, -12.035, -1.294], [0.0, 0.0, -1.294], [-10.03, -8.024, 0.0], [-2.006, -4.012, 0.0], [-6.018, -8.024, 0.0], [-6.018, -4.012, 0.0], [-10.03, -12.035, 0.0], [-6.018, -12.035, 0.0], [-10.03, -10.03, 1.552], [-2.006, -6.018, 1.552], [-6.018, -10.03, 1.552], [-6.018, -6.018, 1.552], [-6.018, -2.006, 1.552], [-2.006, -2.006, 1.552], [-8.024, -10.03, 3.104], [-8.024, -6.018, 3.104], [-4.012, -10.03, 3.104], [-4.012, -6.018, 3.104], [-4.012, -2.006, 3.104], [-8.024, -2.006, 3.104], [-8.024, -8.024, 4.398], [-8.024, -4.012, 4.398], [-4.012, -8.024, 4.398], [-4.012, -4.012, 4.398], [-8.024, -12.035, 4.398], [0.0, 0.0, 4.398], [-10.031, -8.118, 5.688], [-2.0, -4.04, 5.669], [-6.012, -7.998, 5.686], [-6.024, -3.92, 5.695], [-10.043, -12.035, 5.774], [-6.013, -12.024, 5.68], [-9.989, -6.096, 7.158], [-1.996, -2.02, 7.184], [-5.998, -5.936, 7.181], [-6.005, -10.012, 7.223], [-10.051, -10.039, 7.392], [-6.077, -1.99, 7.398], [-3.961, -5.928, 8.683], [-8.001, -6.094, 8.71], [-3.931, -1.994, 8.811], [-7.944, -10.035, 8.858], [-8.18, -2.035, 8.921], [-4.112, -9.949, 8.923], [-3.6, -4.001, 10.078], [-3.621, -0.014, 10.139], [-4.231, -7.784, 10.12], [-8.253, -4.194, 10.122], [-7.655, -8.016, 10.133], [-4.296, -11.976, 10.235], [-5.981, -0.385, 10.888], [-5.954, -3.974, 10.821], [-9.997, -8.03, 10.947], [-5.964, -7.268, 11.839], [-1.947, -4.49, 11.908], [-6.039, -11.877, 12.044], [-6.118, -2.212, 12.368], [-3.361, -6.924, 12.68], [-7.373, -9.462, 12.774], [-11.466, -11.812, 12.777], [-7.335, -4.771, 12.691], [-10.083, -9.517, 12.721], [-8.636, -7.002, 12.706], [-0.743, -2.207, 12.715], [-3.377, -2.214, 12.707], [-4.584, -4.646, 12.749], [-8.624, -11.803, 12.843], [-4.741, -9.462, 12.84], [-7.238, -2.119, 14.947], [-7.2, -6.944, 14.951], [-3.195, -4.495, 15.042], [-7.236, -11.763, 15.202], [-9.884, -6.906, 15.029], [-5.873, -4.545, 15.049], [-5.884, -9.35, 15.133], [-8.593, -9.327, 15.174], [-4.57, -2.135, 15.072], [-9.919, -11.697, 15.137], [-4.569, -6.945, 15.107], [-1.868, -2.115, 15.069], [-8.569, -4.537, 15.12], [-3.238, -9.308, 15.298], [-4.592, -11.758, 15.246], [-8.595, -2.18, 17.516], [-4.571, -4.576, 17.524], [-8.572, -7.0, 17.517], [-4.582, -9.389, 17.651], [-8.602, -11.789, 17.6], [-1.905, -4.615, 17.547], [-5.913, -7.002, 17.523], [-9.923, -9.399, 17.755], [-5.926, -11.825, 17.697], [-5.923, -2.183, 17.417], [-7.277, -4.587, 17.486], [-3.262, -7.004, 17.431], [-7.28, -9.427, 17.562], [-11.3, -11.83, 17.598], [-3.274, -2.188, 17.539], [-8.592, -4.5, 19.938], [-4.576, -6.9, 19.952], [-8.574, -9.292, 20.114], [-4.574, -11.686, 20.049], [-4.588, -2.073, 19.931], [-7.226, -2.057, 19.962], [-3.219, -4.458, 20.066], [-7.261, -6.872, 19.96], [-3.25, -9.266, 20.228], [-7.24, -11.687, 20.173], [-1.865, -2.057, 19.956], [-5.874, -4.469, 19.911], [-9.904, -6.875, 19.881], [-5.898, -9.294, 19.999], [-9.892, -11.695, 20.031]]}}], "notes_on_the_results": {"notes": ["the search could add or remove atoms at the chemical potentials given, as if from a reservoir, and the interface energy includes what that gained; had the two crystals been their only source, with pure elements left over or the alloy's proportions shifted, the same cells would give 1.10 J/m², or less if those elements reacted in turn", "along (001) this ordered alloy is a stack of pure planes, and the search tried only three of each face's four endings, so which parent compound's layer meets the contact, and a surplus of up to a plane, may come from that limit or from only a slight preference"]}, "run_times": ["structure search with the learned potential PET-MAD, 5 runs (155 to 205 atoms): 563 to 1,168 s each on 16 vCPUs (AMD EPYC, Intel Xeon).", "r²SCAN relaxation in our DFT code, 2 runs (188 to 205 atoms): 721 to 889 s each on 16 vCPUs (AMD EPYC).", "r²SCAN single point in our DFT code (205 atoms): 914 s on 60 vCPUs (Intel Xeon).", "r²SCAN single point in our DFT code (188 atoms): 224 s on 16 vCPUs (Intel Xeon)."]}